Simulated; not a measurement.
{"material": "amorphous SiO₂/largely crystalline HfO₂ with an oxide layer of 50% P and 50% Yb, at 3.6×10¹⁴ cations/cm²", "family": "thinner and thicker dipole layers between amorphous silica and largely crystalline hafnia", "design": {"dopant": "P", "codopant": "Yb", "share": 50, "cations": 4}, "added_cations_1e14_per_cm2": {"P": 1.81, "Yb": 1.81}, "method": "Learned potentials made this structure. NEP89 quenched the two films, and PET-MAD relaxed them, and then, with every mass set to 25 u, melted the middle of the stack at 5000 K, held it at 3200 K for 4.5 ps, cooled it to 1400 K in 9 ps and then to 100 K, and relaxed it. r²SCAN in VASP at 420 eV (PAW, Γ point, dipole correction) then relaxed it for up to 12 steps, towards 0.12 eV/Å. Atoms tagged 0 stayed where the potentials put them, and those tagged 2 moved as one body. A threshold shift is the vacuum step of a blank, which is the same stack with a layer of HfO₂, less this stack's. The learned potential is poor for open 4f shells, so it melted Lu in place of Yb, and only the DFT relaxation tells the two apart. There Yb is trivalent, with its 4f electrons held in the core, so their levels are left out of the gap. In trials with P alone, at eight cations a cell, no chain of bonds joined the silica to the hafnia in 3 of 16 cells. The shift of such a cell is that of two separate faces with the oxide between them, and not of a bonded gate stack. Our DFT code has no PAW file of Eu, Gd or Yb with 4f in the core, so VASP calculated these cells. The undoped ones are our DFT code's. The blank's layer has as many cations as this one. What HSE06 adds to the blank is taken from a blank with eight. No cell was tested for whether bonds still join the silica to the hafnia.", "check_against_measurements": "At this dose the method failed its check. With La, Al and Y, mean shifts from the blank were 0.165 V off, where predicting no shift gives 0.166, though the three came out in the measured order. From the stack with no layer, which wasn't the check's zero, they were 0.05 V off. The measured values were interpolated or scaled from other doses, and the other elements and quantities are unchecked at this one. No measured shift was compared for P. No measured shift was compared for Yb.", "limits": "There is no silicon channel, gate metal or fixed charge, and the layer was put at the interface by hand. The potentials have no explicit long-range electrostatics. PET-MAD's energies favour large dipoles more than r²SCAN's do, so it probably exaggerates differences between layers. The slab's free faces can set its gap. The melt's height is fixed by an assumed volume for each oxide, which the added thickness mostly repeats.", "note": "This is one small glass. Its step scatters from glass to glass by 0.6 to 1.2 V, depending on the layer, so only the mean of many is a prediction. A state's shares are of its weight inside VASP's PAW spheres, and another division would give other shares.", "zero_of_the_shifts": "The blank only adds HfO₂ to HfO₂, which should shift nothing, yet its vacuum step lies 0.21 ± 0.05 V from that of the stack with no layer, for an unknown cause. So the zero of these shifts is unsure by about that much, and those from the blank were mostly more negative than the measured ones. This layer's mean shift is negative from the blank and positive from the stack with no layer, so the calculation doesn't show which way it moves a threshold.", "threshold_shift_of_all_cells_V": {"mean": -0.205, "standard_error": 0.078, "cells": 126, "mean_from_the_stack_with_no_layer": 0.014}, "r2SCAN": {"vacuum_step_hafnia_less_silica_eV": -1.777, "slab_gap_eV": 3.51, "highest_filled_state_shares": {"O": 0.95, "Si": 0.0, "Hf": 0.03, "Yb": 0.02, "P": 0.0}, "lowest_empty_state_shares": {"O": 0.13, "Si": 0.0, "Hf": 0.87, "Yb": 0.0, "P": 0.0}, "threshold_shift_V": 0.178, "largest_force_left_eV_per_angstrom": 0.223, "dopants": {"P": {"effective_coordination_number": 3.95, "oxygen_bond_angstrom": 1.538, "share_of_its_oxygens_on_Si": 0.25, "share_of_its_oxygens_on_Hf": 0.75}, "Yb": {"effective_coordination_number": 4.62, "oxygen_bond_angstrom": 2.186, "share_of_its_oxygens_on_Si": 0.67, "share_of_its_oxygens_on_Hf": 0.44}}, "Si_O_Si_bridges": 42, "oxygens_on_one_Si": 12, "O_O_bonds": 0}, "structure_from_the_learned_potentials": {"cell_angstrom": [10.5, 10.5, 28.0], "elements": "O O Si O O Si O Si Si O O O Si O O O O O O O O O O Si O O O O O Si Si O Si Si O O O O Si O O O O Si Si O Si Si Si O O Si Si O Si O O O Si O O O Si O Si O O Si O O O Si O O Hf O O O Hf O Hf O O O O O O Hf O O Hf O O O O O Hf O Hf O Hf O Hf O Hf Hf O Hf Hf Hf O Hf O O Hf O O Hf O Hf O Hf O O O O O O O O Hf Hf O Hf O O O O Hf O Hf O O O O O O Yb O Yb O O P O O P", "tags": "101110010000011110111100011001100101111000100010100000101101001000011010121221211211122112111121122211222212222121212122112212211112111222211212111111111111", "positions_angstrom": [[6.938, 7.265, 11.542], [4.267, 9.809, 8.673], [2.265, 1.332, 11.644], [10.077, 3.098, 13.542], [0.647, 1.623, 11.669], [1.011, 0.326, 6.626], [6.202, 9.382, 6.753], [6.703, 0.101, 11.637], [4.406, 6.244, 7.095], [1.91, 1.123, 5.524], [3.037, 5.492, 7.485], [6.726, 3.792, 5.065], [10.164, 8.204, 6.513], [1.103, 6.449, 9.808], [7.251, 0.584, 13.051], [5.187, 9.901, 11.5], [8.68, 2.946, 11.435], [7.624, 4.59, 7.483], [2.756, 8.984, 10.353], [6.366, 8.749, 13.837], [0.574, 1.858, 16.87], [2.648, 1.019, 10.086], [8.337, 10.475, 7.743], [10.288, 6.881, 9.055], [7.386, 8.302, 8.792], [2.039, 4.056, 9.29], [7.816, 9.573, 10.991], [5.408, 3.419, 7.347], [9.9, 5.67, 8.049], [3.702, 9.263, 11.664], [6.669, 7.372, 13.142], [10.489, 1.35, 7.331], [3.357, 1.663, 6.051], [1.596, 5.069, 10.495], [8.288, 2.269, 6.412], [0.437, 4.272, 11.3], [0.502, 0.697, 19.227], [2.924, 5.61, 14.024], [7.815, 8.088, 10.364], [9.252, 4.658, 5.561], [2.946, 2.609, 7.332], [0.332, 9.541, 5.9], [1.475, 7.716, 13.436], [2.288, 4.052, 7.661], [7.985, 3.82, 6.093], [8.599, 2.178, 9.047], [7.629, 2.59, 10.259], [4.647, 9.438, 7.132], [2.794, 10.168, 9.208], [0.233, 6.815, 5.878], [1.908, 10.267, 7.85], [6.268, 4.406, 8.336], [8.918, 1.454, 7.65], [4.84, 5.424, 5.729], [1.969, 1.04, 16.54], [10.433, 8.205, 8.127], [2.625, 5.726, 11.553], [6.652, 3.83, 9.793], [7.622, 9.087, 7.407], [9.182, 7.227, 10.216], [4.16, 0.255, 6.279], [5.475, 5.844, 8.303], [10.239, 2.962, 11.942], [4.175, 7.852, 6.885], [10.364, 5.351, 6.517], [8.543, 8.26, 6.354], [1.026, 4.237, 6.66], [2.606, 6.702, 12.872], [3.793, 7.908, 12.562], [4.233, 2.712, 5.135], [6.629, 1.397, 10.648], [5.255, 3.833, 5.75], [5.536, 7.705, 19.294], [6.671, 0.696, 22.874], [6.954, 2.244, 18.841], [6.674, 4.195, 22.884], [1.42, 0.694, 22.875], [7.745, 0.314, 18.53], [2.715, 9.436, 22.506], [9.86, 9.302, 17.89], [6.314, 6.045, 18.5], [9.441, 2.443, 21.115], [5.406, 0.802, 19.325], [5.95, 2.605, 17.223], [3.754, 3.969, 15.87], [9.113, 7.695, 22.927], [6.719, 5.942, 20.923], [4.276, 3.524, 17.718], [5.693, 4.167, 19.241], [6.716, 9.445, 20.917], [9.899, 5.486, 17.692], [8.837, 2.52, 18.224], [0.421, 7.37, 19.217], [2.88, 8.003, 18.831], [6.72, 2.452, 20.921], [2.791, 3.974, 19.09], [3.165, 6.046, 15.939], [1.468, 5.94, 20.923], [2.718, 2.439, 22.509], [6.672, 7.697, 22.876], [6.135, 9.558, 18.555], [8.149, 5.407, 18.48], [7.967, 9.442, 22.501], [4.188, 9.438, 21.115], [0.054, 0.693, 21.401], [7.968, 2.441, 22.505], [3.485, 7.898, 15.629], [7.968, 5.942, 22.508], [2.717, 5.937, 22.51], [0.053, 7.692, 21.402], [3.861, 7.689, 22.933], [6.647, 10.449, 14.937], [3.866, 4.188, 22.935], [7.048, 4.188, 14.535], [5.302, 7.69, 21.405], [1.781, 9.953, 16.857], [4.19, 5.94, 21.122], [9.283, 0.814, 17.354], [1.42, 7.689, 22.878], [0.057, 4.193, 21.405], [9.62, 4.347, 16.152], [1.292, 9.154, 18.78], [9.112, 0.69, 22.926], [9.439, 9.444, 21.109], [6.426, 5.941, 16.245], [3.86, 0.684, 22.928], [1.47, 2.449, 20.922], [8.277, 1.401, 15.655], [0.248, 4.304, 19.197], [5.14, 1.095, 14.617], [2.349, 6.114, 19.02], [5.307, 4.192, 21.409], [1.55, 5.86, 17.18], [1.273, 2.616, 18.847], [2.365, 1.096, 15.0], [4.193, 2.442, 21.121], [1.466, 9.44, 20.919], [9.116, 4.191, 22.929], [5.302, 0.69, 21.403], [8.472, 9.456, 15.998], [8.751, 3.177, 14.933], [1.423, 4.192, 22.883], [5.638, 6.156, 13.78], [9.44, 5.942, 21.119], [9.553, 7.188, 16.579], [7.648, 8.057, 17.959], [4.212, 5.71, 17.789], [2.434, 9.247, 14.558], [3.071, 2.512, 12.315], [3.794, 2.541, 14.253], [7.861, 6.58, 14.127], [2.897, 1.84, 17.649], [8.841, 8.426, 17.065], [2.743, 10.386, 12.481], [5.782, 9.796, 16.697], [6.753, 5.672, 14.797]]}, "structure_after_r2SCAN": {"cell_angstrom": [10.5, 10.5, 28.0], "elements": "O O Si O O Si O Si Si O O O Si O O O O O O O O O O Si O O O O O Si Si O Si Si O O O O Si O O O O Si Si O Si Si Si O O Si Si O Si O O O Si O O O Si O Si O O Si O O O Si O O Hf O O O Hf O Hf O O O O O O Hf O O Hf O O O O O Hf O Hf O Hf O Hf O Hf Hf O Hf Hf Hf O Hf O O Hf O O Hf O Hf O Hf O O O O O O O O Hf Hf O Hf O O O O Hf O Hf O O O O O O Yb O Yb O O P O O P", "tags": "101110010000011110111100011001100101111000100010100000101101001000011010121221211211122112111121122211222212222121212122112212211112111222211212111111111111", "positions_angstrom": [[6.919, 7.103, 11.432], [4.267, 9.809, 8.673], [2.207, 1.244, 11.613], [10.027, 2.943, 13.544], [0.603, 1.576, 11.61], [1.011, 0.326, 6.626], [6.202, 9.382, 6.753], [6.578, 0.058, 11.591], [4.406, 6.244, 7.095], [1.91, 1.123, 5.524], [3.037, 5.492, 7.485], [6.726, 3.792, 5.065], [10.164, 8.204, 6.513], [1.08, 6.413, 9.817], [6.902, 0.584, 13.078], [5.098, 9.856, 11.381], [8.654, 2.915, 11.436], [7.624, 4.59, 7.483], [2.702, 8.905, 10.279], [6.39, 8.49, 13.724], [0.276, 1.517, 16.765], [2.624, 0.98, 10.062], [8.337, 10.475, 7.743], [10.288, 6.881, 9.055], [7.386, 8.302, 8.792], [2.018, 4.031, 9.282], [7.734, 9.501, 11.075], [5.408, 3.419, 7.347], [9.9, 5.67, 8.049], [3.638, 9.185, 11.596], [6.642, 7.105, 13.022], [10.489, 1.35, 7.331], [3.357, 1.663, 6.051], [1.584, 5.033, 10.494], [8.288, 2.269, 6.412], [0.447, 4.232, 11.344], [0.254, 0.349, 19.093], [2.846, 5.497, 13.917], [7.793, 8.049, 10.356], [9.252, 4.658, 5.561], [2.946, 2.609, 7.332], [0.332, 9.541, 5.9], [1.59, 7.743, 13.412], [2.288, 4.052, 7.661], [7.985, 3.82, 6.093], [8.599, 2.178, 9.047], [7.612, 2.57, 10.249], [4.647, 9.438, 7.132], [2.784, 10.134, 9.191], [0.233, 6.815, 5.878], [1.908, 10.267, 7.85], [6.268, 4.406, 8.336], [8.918, 1.454, 7.65], [4.84, 5.424, 5.729], [1.694, 0.761, 16.422], [10.433, 8.205, 8.127], [2.665, 5.707, 11.479], [6.644, 3.816, 9.79], [7.622, 9.087, 7.407], [9.19, 7.244, 10.211], [4.16, 0.255, 6.279], [5.475, 5.844, 8.303], [10.216, 2.914, 11.938], [4.175, 7.852, 6.885], [10.364, 5.351, 6.517], [8.543, 8.26, 6.354], [1.026, 4.237, 6.66], [2.623, 6.657, 12.816], [3.85, 7.838, 12.494], [4.233, 2.712, 5.135], [6.622, 1.354, 10.602], [5.255, 3.833, 5.75], [5.321, 7.326, 19.15], [6.424, 0.317, 22.709], [6.645, 1.867, 18.676], [6.428, 3.816, 22.719], [1.173, 0.315, 22.71], [7.509, -0.042, 18.457], [2.469, 9.057, 22.34], [9.667, 8.974, 17.704], [6.108, 5.683, 18.364], [9.194, 2.065, 20.95], [5.135, 0.408, 19.18], [5.613, 2.164, 17.037], [3.58, 3.648, 15.72], [8.866, 7.317, 22.762], [6.472, 5.563, 20.757], [4.022, 3.201, 17.583], [5.483, 3.771, 19.074], [6.469, 9.066, 20.752], [9.724, 5.246, 17.63], [8.494, 2.189, 18.073], [0.17, 6.997, 19.035], [2.635, 7.671, 18.763], [6.474, 2.073, 20.755], [2.553, 3.646, 18.979], [3.002, 5.75, 15.835], [1.221, 5.561, 20.757], [2.471, 2.06, 22.343], [6.425, 7.318, 22.71], [5.933, 9.182, 18.447], [7.938, 5.104, 18.326], [7.721, 9.063, 22.336], [3.941, 9.059, 20.95], [-0.193, 0.314, 21.236], [7.722, 2.063, 22.34], [3.444, 7.578, 15.705], [7.722, 5.564, 22.342], [2.47, 5.558, 22.345], [-0.194, 7.314, 21.236], [3.614, 7.311, 22.767], [6.459, 10.111, 14.85], [3.619, 3.809, 22.769], [6.988, 3.904, 14.425], [5.055, 7.311, 21.239], [1.673, 9.679, 16.786], [3.944, 5.561, 20.956], [9.004, 0.485, 17.262], [1.173, 7.31, 22.712], [-0.19, 3.814, 21.24], [9.467, 4.056, 16.128], [1.06, 8.815, 18.628], [8.866, 0.311, 22.761], [9.193, 9.065, 20.944], [6.227, 5.623, 16.087], [3.614, 0.306, 22.763], [1.224, 2.07, 20.756], [8.049, 1.105, 15.566], [-0.018, 3.926, 19.061], [4.592, 0.181, 14.478], [2.181, 5.769, 18.9], [5.06, 3.813, 21.244], [1.381, 5.539, 17.08], [1.044, 2.286, 18.725], [2.097, 0.897, 14.897], [3.946, 2.063, 20.956], [1.22, 9.062, 20.753], [8.869, 3.812, 22.763], [5.055, 0.311, 21.237], [8.258, 9.13, 15.846], [8.662, 2.877, 14.893], [1.177, 3.813, 22.718], [5.586, 5.882, 13.597], [9.194, 5.564, 20.953], [9.326, 6.865, 16.422], [7.455, 7.744, 17.822], [4.021, 5.351, 17.69], [2.79, 9.154, 14.572], [3.037, 2.392, 12.33], [3.75, 2.093, 14.22], [7.782, 6.29, 14.043], [2.63, 1.579, 17.507], [8.631, 8.103, 16.906], [2.668, 10.299, 12.391], [5.651, 9.475, 16.6], [6.648, 5.38, 14.66]]}, "run_times": ["melt and quench of 2 cells with the learned potential PET-MAD, 64 runs (156 atoms): 1,892 to 5,159 s each on 4 vCPUs (AMD EPYC, Intel Xeon).", "r²SCAN relaxation in VASP, 128 runs (156 atoms): 728 to 9,802 s each on 16 vCPUs (AMD EPYC, Intel Xeon).", "HSE06 single point in VASP, 4 runs (156 atoms): 1,035 to 1,265 s each on 16 vCPUs (AMD EPYC, Intel Xeon)."]}